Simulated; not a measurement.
{"fragment": "CH2CH2OH", "formula": "C2H5O", "covered_by": "(CH3)3CN*, 5 in the cell, or 2.9 a nm²", "face": "Mo(110)", "about": "Part of a network of reactions for the thermal atomic layer deposition of Mo on itself. The slab was cut from the crystal at rev-vdW-DF2's lattice (a = 3.149 Å), and is 6.7 Å thick, with its lowest 50% of atoms held. In rev-vdW-DF2's tests of this slab with Cl, CO and an adatom, a finer k-mesh than the energies' moved an energy of adsorption by up to 0.03 eV (1.5%), a wider cell (where the site was the same) by 0.02 eV (0.8%), and more held layers by 0.02 eV (0.9%), where the percentages are of those energies' mean size. ", "method": "Plane-wave PAW DFT in our DFT code. rev-vdW-DF2 made the structures and vibrations, from starts that learned potentials proposed, and r²SCAN+rVV10, optB88-vdW and RPBE are single points on those structures. optB88-vdW is close kin to rev-vdW-DF2, so their agreement shows little. RPBE has no dispersion, so it binds large fragments too weakly, to the slab and to each other. A star marks what is adsorbed. Energies are electronic, with no zero-point energy unless they say so. PET-MAD ran with D3 dispersion. The slab is Mo100, with its lowest 50 atoms held, in a cell of 1.75 nm² by 25 Å, with a dipole correction. Its k-mesh is 2×2 shifted for structures and 3×3 for energies, which are extrapolated from a Gaussian smearing of 0.2 eV. Each energy had a search for lower electronic states. rev-vdW-DF2's also tested for a magnet, and the other methods have spin only where it found one. In a bond or a structure the slab's atoms are marked (s) and the layer's (l), and z is from the slab's highest atom under the layer alone. Atoms count as bonded within 1.22 times the sum of their covalent radii plus 0.1 Å, and hollows of different stacking aren't told apart. Wavenumbers are with the slab held still, so by the reduced mass the stretch of a bond to one of its atoms is too low, by up to about half where that atom is much the lighter. The layer is held still too, so the stretch of a heavy atom's bond to one of its light atoms can be several times too low. The layer's copies are spectators, and whatever the equation names is added to them. Every structure has that same count, which stay whole on the slab but are arranged anew, and its energy is taken against the layer alone, as its own search arranged it, which needn't be the lowest way. What is added can squeeze the spectators into the rest of a small cell, which can cost more than on a wide face at this coverage. Only a metal atom that is added, bare or in a complex, may bond to spectators, and not if one of its ligands is their like. Any other bond to one counts as another species, and so as another step. Whether such a layer would form, or last at a process's temperature, isn't tested here.", "the_layer_alone_in_rev-vdW-DF2": {"copies_by_their_bonds": {"N to 3 Mo": 5}}, "known_errors": ["Against 9 binding energies of H, O and small molecules on Ru, Rh and Ir, derived from measurements, the mean absolute error was 0.33 eV (29% of the mean size) in rev-vdW-DF2, 0.49 (43%) in r²SCAN+rVV10, 0.33 (29%) in optB88-vdW and 0.29 (25%) in RPBE. In rev-vdW-DF2, all of them were too strong. RPBE's error is mostly that of NH₃ and two alkanes, which it binds too weakly or not at all. In rev-vdW-DF2, 7 differences between them of over 0.2 eV (0.61 on average) were 25% off, and 100% had the right sign. So rev-vdW-DF2 missed our pass mark (0.2 eV and 25%, with differences under 50% off and 85% right in sign). Trends between faces are barely tested. No measured case had a halogen, a precursor or a large ligand, or was on Mo or a compound.", "That check is of clean faces. Among spectators only two values were checked, water's binding among O on Ru and CO's barrier to burning among O on Rh (with 0.44 of a layer, against the measured 0.5), and the mean absolute error was 0.18 eV (20% of the mean size) in rev-vdW-DF2, 0.33 (37%) in r²SCAN+rVV10, 0.18 (21%) in optB88-vdW and 0.27 (30%) in RPBE. These are too few for a pass.", "A lower arrangement may exist. A fragment that is no step's reactant has seldom had such a start.", "Of 161 random states and tops on covered faces, a search twice as long from another seed found one lower by over 0.1 eV for 29 (18%), by 1.12 eV at most, and only a higher one for 25. It found one for 1 of the 2 that had none.", "In 14 random cases with no spin in the narrower cells, VASP's r²SCAN+rVV10 gave the saddles' heights over their two ends within 0.008 eV of this program's on average (1.0% of their mean size), and 0.04 eV at worst."], "search": "The learned potential PET-MAD relaxed 73 starts, and then 32 changes to the lowest. Some were set aside, as a spectator broke up (7 starts); it broke up (5 starts). Another learned potential relaxed the lowest again. DFT relaxed 4 of the proposed structures.", "reaction": "2 CH4(g) + H2O(g) → CH2CH2OH* + 2.5 H2(g)", "its_energy_eV": {"covered": {"rev-vdW-DF2": 1.5, "r²SCAN+rVV10": 1.47, "optB88-vdW": 1.47, "RPBE": 3.44, "range": "1.97 eV, 100% of their mean size (0.03 eV without RPBE)", "signs": "agree"}, "clean": {"rev-vdW-DF2": 0.9, "r²SCAN+rVV10": 0.91, "optB88-vdW": 0.89, "RPBE": 2.19}}, "rise_from_the_clean_face_eV": {"rev-vdW-DF2": 0.6, "r²SCAN+rVV10": 0.56, "optB88-vdW": 0.58, "RPBE": 1.25, "range": "0.69 eV, 92% of their mean size (0.04 eV without RPBE)", "signs": "agree"}, "in_rev-vdW-DF2": {"bonded": "C to 2 Mo; H to 1 Mo; O to 2 Mo", "bonded_on_the_clean_face": "C to 2 Mo; H to 1 Mo; O to 2 Mo", "bonds_to_the_slab_Å": {"C1–Mo(s)": [2.28, 2.53], "H3–Mo(s)": [2.06], "O7–Mo(s)": [2.31, 2.34]}, "own_bonds_Å": {"C1–H2": 1.1, "C1–H3": 1.13, "C1–C4": 1.5, "C4–H5": 1.1, "C4–H6": 1.11, "C4–O7": 1.49, "O7–H8": 0.98}, "bader_charge_e": -0.54, "bader_charges_e": {"C1": -0.35, "H2": 0.0, "H3": -0.04, "C4": 0.37, "H5": 0.03, "H6": 0.0, "O7": -1.12, "H8": 0.57}, "work_function_eV": {"the_layer_alone": 3.5, "with_it": 3.21}, "wavenumbers_cm-1": "156 160 222 264 278 368 452 541 573 770 912 972 1064 1123 1186 1256 1338 1375 1431 2643 2895 2942 3006 3444", "to_the_nearest_spectators_Å": ["H8–H(l) 1.79", "H3–H(l) 1.88", "H2–H(l) 2.02"], "structure_Å": "C1 0.00 0.00 1.94; H2 -0.36 -0.90 2.46; H3 1.12 -0.10 2.03; C4 -0.39 1.22 2.72; H5 -1.36 1.11 3.21; H6 0.37 1.56 3.45; O7 -0.52 2.37 1.76; H8 -0.61 3.23 2.24; Mo(s) -1.01 -0.18 -0.09; Mo(s) 1.68 -0.19 0.06; Mo(s) -1.93 2.45 -0.08; Mo(s) 0.86 2.40 -0.12; H(l) -0.60 4.84 3.00; H(l) 1.93 -0.07 3.73; H(l) -2.31 -0.82 2.99"}, "notes": ["Some of the clean face's values are from a cell of another width."], "run_times": ["a search for a fragment's layers with the learned potential PET-MAD (226 atoms): 4,236 s on 16 vCPUs (AMD EPYC).", "anneals by molecular dynamics, and relaxations with a learned potential, and not DFT (170 atoms): 142 s on one shared H100.", "relaxations with a learned potential, and not DFT, 2 runs (170 to 178 atoms): 2 to 3 s each on one shared H100.", "rev-vdW-DF2 relaxation of a slab in our DFT code, 8 runs (170 to 178 atoms): 277 to 1,865 s each on 16 vCPUs (AMD EPYC, Intel Xeon).", "a run of our DFT code that needed more memory, 2 runs (170 to 178 atoms): 297 to 358 s each on 16 vCPUs (AMD EPYC).", "rev-vdW-DF2 single point on a slab in our DFT code, with a search for lower electronic states, 2 runs (170 to 178 atoms): 275 to 303 s each on 32 vCPUs (AMD EPYC).", "a search for a fragment's poses with the learned potential PET-MAD (108 atoms): 536 s on 16 vCPUs (AMD EPYC).", "a search for a fragment's poses among spectators with the learned potential PET-MAD (178 atoms): 1,873 s on 16 vCPUs (Intel Xeon).", "r²SCAN+rVV10 single point on a slab in our DFT code, with a search for lower electronic states, 2 runs (170 to 178 atoms): 345 to 1,751 s each on 16 vCPUs (AMD EPYC, Intel Xeon).", "optB88-vdW single point on a slab in our DFT code, with a search for lower electronic states, 2 runs (170 to 178 atoms): 108 to 162 s each on 16 vCPUs (AMD EPYC).", "RPBE single point on a slab in our DFT code, with a search for lower electronic states, 2 runs (170 to 178 atoms): 95 to 107 s each on 16 vCPUs (AMD EPYC).", "rev-vdW-DF2 single point on a slab in our DFT code, with a search for lower electronic states (170 atoms): 82 s on 16 vCPUs (AMD EPYC).", "rev-vdW-DF2 force constants of an adsorbate by finite differences in our DFT code, 2 runs (178 atoms): 964 to 1,328 s each on 16 vCPUs (AMD EPYC)."]}